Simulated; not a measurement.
{"material": "amorphous Al₆₅Si₃₅ oxynitride with 24% N", "family": "silicate, aluminate and oxynitride glasses", "design": {"Al": 65, "Mg": 0, "Sr": 0, "La": 0, "Y": 0, "Sc": 0, "Ta": 0, "Ti": 0, "nitrogen": 24}, "nominal_atomic_percent": {"Al": 26.05, "Si": 14.03, "O": 45.55, "N": 14.38}, "method": "A learned potential (a NEP fitted to r²SCAN) cooled 16 melts of about 399 atoms from 3622 K at 7 K/ps in LAMMPS. Anions were kept from pairing in the melts, and any percentage of N in the name is of the anions. The densities and neighbours are the potential's, at 300 K, over the 16 that stayed amorphous. The mean coordination counts the anions around a cation, which lie within 2.4 Å of Al and 2.1 Å of Si, or 0.1 Å more for nitrogen. The neighbours are counted in the same way. The rest are means over small cells, which the potential quenched faster. r²SCAN in the DFT code relaxed the atoms without spin, in a cell whose volume the potential had set, and HSE06 was run on the result. A gap lies between a cell's highest filled and lowest empty levels at Γ, so tail and defect states count. The formation energy is from the elements' crystals and O₂ and N₂ molecules, with no correction. The quench is many orders of magnitude faster than any real melt's, and the glass has no hydrogen or pores, so a deposited film may be denser or lighter. This composition may crystallise, unmix or lose nitrogen when it is really melted.", "check_against_measurements": {"summary": "This method's density was compared with 56 measurements on bulk silicate, aluminate and oxynitride glasses, of which 23 were new after the potential's last refit. It was 4% low on average and 11% low at worst, in the only glass with Ta, and a change between two glasses was off by 3.7% (root mean square). Only one glass had Ti, and every one with nitrogen also had Mg, Sr, Sc, Y or La. The number density is the same quantity over the known mean mass, so it has the same errors. No deposited film was compared, and nor was any gap, formation energy or coordination number.", "properties": {"density": {"bar": "met", "least_change_taken_as_resolved": "8%"}, "number density": {"bar": "met", "least_change_taken_as_resolved": "8%"}}}, "density_g_per_cm3": {"mean": 2.835, "standard_error": 0.011}, "atoms_per_nm3": {"mean": 84.232, "standard_error": 0.341}, "mean_coordination": {"mean": 4.22, "standard_error": 0.009}, "formation_energy_ev_per_atom": {"mean": -2.532, "standard_error": 0.007}, "r2scan_gap_ev": {"mean": 3.401, "standard_error": 0.131}, "hse06_gap_ev": {"mean": 4.326, "standard_error": 0.131}, "each_glass_density_g_per_cm3": [2.793, 2.888, 2.846, 2.816, 2.81, 2.765, 2.892, 2.801, 2.892, 2.82, 2.936, 2.858, 2.82, 2.811, 2.804, 2.807], "neighbours": {"Al": {"O": {"number": 3.357, "distance_angstrom": 1.831}, "N": {"number": 0.978, "distance_angstrom": 1.905}}, "Si": {"O": {"number": 2.426, "distance_angstrom": 1.652}, "N": {"number": 1.58, "distance_angstrom": 1.724}}}, "small_cells": {"asked": 6, "relaxed": 6, "with_hse06": 6, "whose_relaxation_ended_early": 0, "with_crystalline_order": 0}, "run_times": ["a learned potential's quench at 7 K/ps in LAMMPS, 4 melts to a run, 4 runs (397 to 402 atoms): 3,487 to 3,598 s each on 4 vCPUs (Intel Xeon).", "a learned potential's quench of 6 small cells in LAMMPS (80 atoms): 215 s on 4 vCPUs (Intel Xeon).", "r²SCAN relaxation, 6 runs (80 to 82 atoms): 14 to 63 s each on 16 vCPUs (AMD EPYC, Intel Xeon).", "r²SCAN single point, 6 runs (80 to 82 atoms): 5 to 13 s each on 16 vCPUs (AMD EPYC).", "HSE06 single point, 6 runs (80 to 82 atoms): 12 to 33 s each on 16 vCPUs (AMD EPYC)."]}